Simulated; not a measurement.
{"formula": "C32H28F6N8O4Zn", "space_group": "P-1", "property": "point defect", "of": {"defect": "O vacancy", "site": ["O", "2i", 0.2606, 0.0107, 0.9149]}, "method": {"name": "r²SCAN+rVV10 supercell at one k-point, searched from several starting structures in PBEsol, corrected for its size, and set against HSE06's band edges", "program": "VASP 6.6.1, with our DFT code for the band edges and the permittivity, and pydefect 0.10.1 for the correction", "known_error": "Seven anion vacancies' levels were 0.6 eV from measured ones on average; formation energies were 0.5 eV off for Schottky and Frenkel pairs, nearly all in halides, and a like calculation of neutral oxygen vacancies was 0.8 eV off."}, "notes": ["Only the nearest neighbours are listed, so longer bonds may be left out.", "The remaining notes are on the crystal's structure and ground state.", "The gap in r²SCAN+rVV10 is typically 20 to 30% too narrow, by our tests."], "caution": "Some of these results are doubtful; see the notes after them.", "structure": {"cell": {"a": 8.549, "b": 9.189, "c": 11.257, "alpha": 83.12, "beta": 69.02, "gamma": 68.01}, "sites": [["Zn", "1a", 0, 0, 0], ["C", "2i", 0.0108, 0.3094, 0.3957], ["C", "2i", 0.018, 0.184, 0.2063], ["C", "2i", 0.0958, 0.6302, 0.0623], ["C", "2i", 0.1036, 0.9067, 0.608], ["C", "2i", 0.1063, 0.9844, 0.703], ["C", "2i", 0.1611, 0.5715, 0.5238], ["C", "2i", 0.2204, 0.5133, 0.103], ["C", "2i", 0.2278, 0.5923, 0.3933], ["C", "2i", 0.2574, 0.4424, 0.58], ["C", "2i", 0.2694, 0.7339, 0.0894], ["C", "2i", 0.3583, 0.0917, 0.8795], ["C", "2i", 0.3898, 0.4853, 0.3182], ["C", "2i", 0.4188, 0.3354, 0.5053], ["C", "2i", 0.4676, 0.5081, 0.1774], ["C", "2i", 0.4843, 0.3565, 0.3749], ["C", "2i", 0.4674, 0.9915, 0.2329], ["O", "2i", 0.2606, 0.0107, 0.9149], ["O", "2i", 0.3383, 0.2202, 0.9177], ["N", "2i", 0.0232, 0.8004, 0.6673], ["N", "2i", 0.0306, 0.9262, 0.8184], ["N", "2i", 0.1283, 0.7673, 0.0537], ["N", "2i", 0.3292, 0.5814, 0.12], ["H", "2i", -0.0159, 0.6263, 0.0408], ["H", "2i", 0.0897, 0.3663, 0.3213], ["H", "2i", 0.0926, 0.2423, 0.4532], ["H", "2i", 0.0885, 0.2484, 0.1352], ["H", "2i", 0.1535, 0.914, 0.5058], ["H", "2i", 0.1597, 0.0755, 0.6963], ["H", "2i", 0.1518, 0.6929, 0.35], ["H", "2i", 0.2058, 0.4259, 0.682], ["H", "2i", 0.2498, 0.3889, 0.1131], ["H", "2i", 0.3329, 0.814, 0.0929], ["H", "2i", 0.3913, 0.7288, 0.6836], ["H", "2i", 0.444, 0.6053, 0.8694], ["H", "2i", 0.4936, 0.2346, 0.5482], ["H", "2i", 0.4539, 0.4159, 0.8416], ["F", "2i", 0.3475, 0.9185, 0.2678], ["F", "2i", 0.3829, 0.1398, 0.2031], ["F", "2i", 0.4954, 0.999, 0.662]], "relaxed_in": "r²SCAN+rVV10", "starting_structure": "a measured one from the Crystallography Open Database"}, "values": {"stable_charges": null, "transition_levels": null, "formation_energy_with_fermi_level_at_valence_band_top_eV": null, "formation_energy_with_fermi_level_in_mid_gap_eV": null}, "ground_state": {"method": "r²SCAN+rVV10", "program": "our DFT code", "energy_above_hull_meV_per_atom": 280, "magnetic_order": "none"}, "notes_on_the_results": {"notes": ["Charges from +2 to −2 were calculated, in a supercell of 79 atoms whose images lie 8.5 Å apart. There, at one mean-value k-point, away from Γ, VASP relaxed nine defect structures with PBEsol, and then, with r²SCAN+rVV10, the best at each charge that the defect held. A relaxation stops, often at its first step in the second functional, once it is predicted to gain under 4 meV more in the first or 8 meV in the second, and that gain is counted. One that runs out of steps may have up to 50 meV left. The size correction (after Kumagai and Oba) uses a static permittivity of 3.3 to 3.6 by axis. Of two sites it is on the one that is lowest at a charge of 0, by 0.82 eV in PBEsol. Its other charges were started only there, and on another site its levels may differ.", "The band edges are HSE06's, by our DFT code, 5.3 eV apart. Aligned by the mean electrostatic potential, HSE06's valence-band top lies 0.45 eV below r²SCAN+rVV10's, and its conduction-band bottom 0.44 eV above r²SCAN+rVV10's, whose gap is 4.39 eV with the supercell's settings. Unless it is said below, a deep level stays put while those edges move, so its depth changes by that edge's shift.", "The defect's levels aren't settled, since at a charge of −2 the whole cell rearranged. Started from the same rearrangement, the perfect supercell gains nothing that matters in PBEsol, so the rearrangement is the defect's own, and reaches too far for this cell.", "The study goes on without counting those runs of the defect, so none of the numbers below is settled. That leaves no calculated state at a charge of −2, though one there may be stable. It may lie far lower, so any formation energy below may be far too high, and any charge beyond those that were calculated is a guess. As the Fermi level rises through the gap, the defect's charge goes from +1 to 0, then −1. (+1/0) lies 1.10 eV above the valence-band top and 4.17 eV below the conduction-band bottom. (0/−1) lies 4.70 eV above the valence-band top and 0.57 eV below the conduction-band bottom.", "At a charge of 0, its nearest C (at first 1.25 Å away) moves about 0.35 Å inwards. At a charge of −1, with one unpaired electron and 77% of the atoms' spin on one O and one C, one Zn atom nearby moves 1.0 Å towards the site, and then has 1 C at 2.01 Å and 4 N at 2.15 to 2.21 Å. At a charge of +1, with one unpaired electron and 91% of the atoms' spin on two C and one O, its nearest C (at first 1.25 Å away) moves about 0.2 Å inwards.", "Formation energy, not settled: 1.84 eV with the Fermi level in mid-gap (0.74 eV at the valence-band top and 1.27 eV at the conduction-band bottom), with a chemical potential, counted from the element at 0 K, of −2.39 eV for O, in equilibrium with elemental C, solid C₃H₆N₆, solid ZnCO₃ from the Materials Project and solid ZnO from the Materials Project. By these energies the crystal can't form from F₂, H₂, N₂ and O₂ at 1000 K and 1 bar (−1.09 eV for F, −0.71 eV for H, −1.03 eV for N and −1.10 eV for O), so, of the growths that its competing phases allow, the one that needs the least of those gases is taken, whether or not it is the best. Under the conditions that favour it least, it costs 0.10 eV more. These energies put the crystal 280 meV per atom above its competing phases of other formulas, so it is taken as level with them, which narrows the chemical potentials' range or fixes them.", "At a charge of +1 the defect can capture an electron from the conduction-band bottom, which frees 4.17 eV. Its luminescence isn't settled, since its levels aren't, so these numbers are only for information. The atoms then move, by 8.2 amu^½ Å in mass-weighted distance, and give 1.46 eV to phonons, so the emission peaks at 2.71 eV. Of that relaxation, 0.22 eV is the correction for the cell's size, mostly for the ions' polarisation beyond it. The motion and its forces are only those within the cell. By the forces that set off that motion, the phonons' mean energy is 103 meV, and so the Huang–Rhys factor is 14. That makes the band 0.91 eV wide at half its height in the cold, and 0.93 eV at 300 K. The two states' parabolas cross 1.3 eV up, which is the classical barrier to capture without light. Any error in HSE06's gap passes into these energies.", "At a charge of −2 at least one starting structure didn't settle, or rearranged the whole cell, and is left out.", "These further numbers aren't settled. A state at a charge of −2 isn't counted, since the whole cell rearranged. If it is counted, then by r²SCAN+rVV10's own states, at +2, +1, 0, −1 and −2, (−1/−2) lies 0.55 eV below the conduction-band bottom."]}, "run_times": {"this_property": ["Our DFT code, r²SCAN single point, 2 runs (79 atoms): 7 s (18 k-points) and 25 s (60 k-points) on 16 vCPUs (AMD EPYC).", "Our DFT code, r²SCAN single point with band energies, 4 runs (79 atoms): from 15 s (18 k-points, bands at 15 k-points) to 44 s (36 k-points, bands at 4 k-points) on 16 vCPUs, summing to 2.2 min.", "Our DFT code, HSE06 single point with band energies (79 atoms, 12 k-points, bands at 2 k-points): 5.1 min on 32 vCPUs (Intel Xeon).", "Our DFT code, r²SCAN DFPT Γ-point phonons, permittivity and Born charges with their ground state (79 atoms, 18 k-points, further k-points of its own for the field's response): 3.1 min on 16 vCPUs (AMD EPYC).", "pydefect, finite-size charge corrections, 12 runs: 2 to 3 s each on 4 vCPUs (AMD EPYC), summing to 31 s.", "Its runs, timed or not, include those on the perfect crystal, and any on an element, but not those behind its hull of competing phases."]}}